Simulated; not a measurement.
{"formula": "K3Au3Sb2", "space_group": "R-3m", "property": "point defect", "of": {"defect": "C on Sb's site"}, "method": {"name": "HSE06 supercell at one k-point, with the atoms held where r²SCAN+rVV10 left them after a search in PBEsol, and corrected for its size", "program": "VASP 6.6.1, with our DFT code for the band gap and the permittivities, and pydefect 0.10.1 for the correction"}, "notes": ["Charges from +3 to −1 were calculated, in a supercell of 48 atoms whose images lie 11.8 Å apart. There, at one mean-value k-point, away from Γ, VASP relaxed 15 defect structures with PBEsol, and then, with r²SCAN+rVV10, the best at each charge that the defect held. A relaxation stops, often at its first step in the second functional, once it is predicted to gain under 4 meV more in the first or 8 meV in the second, and that gain is counted. One that runs out of steps may have up to 50 meV left. The size correction (after Kumagai and Oba) uses a static permittivity of 14.5 to 17.2 by axis.", "Only the nearest neighbours are listed, so longer bonds may be left out.", "The remaining notes are on the crystal's structure and ground state.", "Without spin–orbit coupling, a narrow gap in r²SCAN+rVV10 of a compound of Sb, Te, Hg or Tl can be too wide as well as too narrow.", "With spin–orbit coupling a gap in r²SCAN+rVV10 is usually too narrow, so it needn't be nearer the real one than the gap without."], "caution": "Some of these results are doubtful; see the notes after them.", "structure": {"cell": {"a": 6.154, "c": 21.542}, "sites": [["K", "3a", 0, 0, 0], ["K", "6c", 0, 0, 0.4204], ["Au", "9d", 0.5, 0, 0.5], ["Sb", "6c", 0, 0, 0.2599]], "relaxed_in": "r²SCAN+rVV10", "starting_structure": "a measured one from the Crystallography Open Database"}, "values": {"host_band_gap_eV": 1.39, "stable_charges": null, "transition_levels": [{"charges": "+1/-1", "above_valence_band_eV": null, "below_conduction_band_eV": null}]}, "ground_state": {"method": "r²SCAN+rVV10", "program": "our DFT code", "energy_above_hull_meV_per_atom": 0, "magnetic_order": "none"}, "notes_on_the_results": {"notes": ["VASP then ran HSE06 on three of the defect's structures and on the perfect cell, with the atoms held. Those are the states that were stable in r²SCAN or might become so, and the hybrid hasn't tested any other charge. The valence-band top is the perfect cell's highest level, moved by r²SCAN's step from its k-point to the true top, and the gap of 1.4 eV is HSE06's by our DFT code. These values leave out spin–orbit coupling, which narrows the ground state's gap by 0.31 eV.", "As the Fermi level rises through the gap, the defect's charge seems to go from +1 to −1. (+1/−1) isn't settled: at a charge of 0, the search for a trapped electron found only one that has at most a quarter of its orbital on any one atom, and whose depth this method can't give. Such a carrier can still be a small polaron that one atom shares with its neighbours. By r²SCAN or r²SCAN+rVV10, with the self-interaction taken out, most that we examined had over two thirds of their orbital on seven atoms. Whatever that state's energy, the charges +1 and −1 cross 0.90 eV above the valence-band top and 0.49 eV below the conduction-band bottom, so the donor level is at least that deep. The charge of −1 may not be stable at all, since the state at a charge of 0 may lie lower.", "Counting from the valence-band top, the study from r²SCAN+rVV10's energies, in the same gap, has (+1/−1) unsettled at 0.93 eV.", "At a charge of −1, it has 3 Au at 2.11 Å and 4 K at 3.33 to 3.61 Å, where Sb had 3 Au at 2.68 Å and 4 K at 3.46 to 3.57 Å, and lies 0.6 Å off the site. At a charge of +1, it has 3 Au at 2.00 Å and 3 K at 3.52 to 3.58 Å, where Sb had 3 Au at 2.68 Å and 4 K at 3.46 to 3.57 Å (of which 1 K is now 4.51 Å away), and lies 1.2 Å off the site."], "on_the_method": {"known_error": "Only two deep acceptors' levels were checked, which were 0.06 and 0.13 eV deeper than measured."}}, "run_times": {"this_property": ["Our DFT code, r²SCAN single point, 2 runs (8 atoms): 7 s (50 k-points) and 10 s (196 k-points) on 4 vCPUs (AMD EPYC).", "Our DFT code, r²SCAN single point with band energies, 2 runs (8 atoms, 50 k-points): 9 s (bands at 26 k-points) and 13 s (bands at 48 k-points) on 4 vCPUs (AMD EPYC).", "Our DFT code, HSE06 single point with band energies (8 atoms, 108 k-points, bands at 2 k-points): 86 s on 16 vCPUs (Intel Xeon).", "Our DFT code, r²SCAN single point with band energies (8 atoms, 108 k-points, bands at 4 k-points): 8 s on 4 vCPUs (Intel Xeon).", "Our DFT code, r²SCAN DFPT Γ-point phonons, permittivity and Born charges with their ground state (8 atoms, 108 k-points, 7×7×7 k-mesh for the density and further k-points of its own for the field's response): 2.6 min on 16 vCPUs (Intel Xeon).", "pydefect, finite-size charge corrections, 22 runs: 2 to 3 s each on 4 vCPUs, summing to 56 s.", "Its runs, timed or not, include those on the perfect crystal, and the semilocal search for the defect's structures."]}}